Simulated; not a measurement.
{"formula": "NdPaO4", "space_group": "R-3m", "property": "refractive index and optical absorption", "method": {"name": "r²SCAN by independent particles, moved to HSE06's gap, without excitons, local fields, phonons or spin–orbit coupling", "program": "our DFT code", "known_error": "We have no test with 4f electrons held in the core, and in our tests on 54 other crystals with direct gaps over 1.2 eV, it missed the refractive index measured below the gap by 3% on average."}, "notes": ["The onsets share the error of HSE06's gap. In our three tests on gaps that end in an empty f level, HSE06 without spin–orbit coupling lay 0 to 1.1 eV above the measured optical gap.", "Coordinates of k are in the reciprocal axes of the conventional cell.", "The remaining notes are on the crystal's structure and ground state.", "Few compounds of Pa have been made, so a missing competing phase is likelier than usual.", "Nd is calculated as trivalent, with its 4f electrons held in the core, so their moment and levels are left out. Its PAW file is pslibrary's, regenerated with an added f projector that was set by agreement with VASP.", "Where empty 5f levels set the gap, that in r²SCAN can be far narrower than a hybrid functional's, and we haven't tested it against measurement.", "With spin–orbit coupling a gap in r²SCAN is usually too narrow, so it needn't be nearer the real one than the gap without.", "The ground state's values with spin–orbit coupling are our DFT code's without it, plus the changes that VASP finds in r²SCAN, since our DFT code can't add it with our PAW files that hold 4f electrons in the core."], "caution": "Some of these results are doubtful; see the notes after them.", "values": {"refractive_index_at_long_wavelengths": 2.13, "electronic_permittivity": 4.52, "refractive_index_at_589_nm": 2.17, "refractive_index_at_589_nm_by_polarisation": {"across c": 2.16, "along c": 2.2}, "birefringence_at_long_wavelengths": 0.045, "birefringence_at_589_nm": 0.044, "abbe_number": 34, "onset_of_direct_absorption_at_1_per_μm_eV": 5.24, "onset_above_band_gap_eV": 0.24, "onset_of_direct_absorption_at_10_per_μm_eV": 5.41, "direct_absorption_at_589_nm_per_μm": 0, "efficiency_of_an_ideal_solar_cell_0.5_μm_thick_by_direct_absorption_percent": 0.0}, "structure": {"cell": {"a": 3.909, "c": 18.727}, "sites": [["Nd", "3a", 0, 0, 0], ["Pa", "3b", 0, 0, 0.5], ["O", "6c", 0, 0, 0.1332], ["O", "6c", 0, 0, 0.384]], "relaxed_in": "r²SCAN", "starting_structure": "a calculated one from the Alexandria database"}, "ground_state": {"method": "r²SCAN", "program": "our DFT code", "energy_above_hull_meV_per_atom": 0, "magnetic_order_without_4f_moments": "none"}, "notes_on_the_results": {"notes": ["Every transition is moved up by 1.33 eV, which makes the least direct gap 5.12 eV, as in HSE06. The band gap in HSE06 is 5.00 eV, and without phonons nothing is absorbed between the two.", "The transition across r²SCAN's least direct gap, at the zone-boundary point k = (0.5, 0, 0.5), is forbidden or nearly so: its Kane energy 2|p|²/m is under 0.01 eV. No transition at that point up to 3.0 eV higher has a mean Kane energy of 1 eV.", "The polarisations' onsets lie close together: their spread, from where one reaches 1 per μm to where all do, is 0.05 eV.", "Up to 12 eV, the mean ε₂, smoothed by 0.1 eV, has peaks of 5.7 at 5.8 eV and 8.7 at 10.8 eV.", "If p, d or f levels of Pa form a band edge, spin–orbit coupling mixes them, which can brighten a weak or forbidden transition, though not one that parity forbids. The 4f electrons of Nd are held in the core, so every transition from or to them is missing, and the real crystal can absorb light below these onsets. r²SCAN misplaces the f levels of Pa, so the transitions from or to them are unreliable.", "Spin–orbit coupling, which is left out, narrows the least direct gap by an estimated 0.27 eV, and may move the onsets by as much.", "The remaining notes are on the crystal's structure and ground state.", "The ground state's band edges weren't searched for again with spin–orbit coupling, so its gap with that may be too wide."]}, "run_times": {"this_property": ["Our DFT code, HSE06 single point with band energies (6 atoms, 64 k-points, bands at 5 k-points): 14 s on 16 vCPUs (AMD EPYC).", "Our DFT code, r²SCAN single point with independent-particle optics (6 atoms, 196 k-points, 60 bands, k·p interpolation between the k-points): 40 s on 4 vCPUs (Intel Xeon).", "Our DFT code, r²SCAN single point with independent-particle optics (6 atoms, 196 k-points, 1 k-point for the optics, 29 empty bands): 11 s on 4 vCPUs (Intel Xeon).", "Together these used 7.1 vCPU-minutes."]}}